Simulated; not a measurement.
{"formula": "CuGaO2", "space_group": "R-3m", "property": "vacancy", "of": {"defect": "Ga vacancy", "ends_as": "Cu on Ga's site, 4.5 Å from a vacancy of Cu", "charge": 0}, "method": {"name": "r²SCAN supercell, relaxed in a fixed cell", "program": "dft", "known_error": "In 25 pure metals the vacancy's energy was 0.3 eV from the measured one on average and up to 1.1 eV off, and five vacancies other than O's in compounds with a gap were 0.2 to 1.1 eV too low; no alloy or metallic compound was checked, and of magnetic compounds only two oxides, whose O vacancies were 0.3 and 0.9 eV too high."}, "notes": ["It is in a supercell of 100 atoms that repeats every 10.3 Å.", "In the compound the chemical potential of Ga is at most its element's, and wherever it is lower, the vacancy costs less by as much.", "Only the neutral defect was calculated, though in a crystal with a gap a charged one may cost less.", "The remaining notes are on the crystal's structure and ground state.", "r²SCAN puts Cu's and Ag's filled d levels too high, so such a compound's gap is typically 0.8 to 1.5 eV too narrow, and can close."], "caution": "Some of these results are doubtful; see the notes after them.", "structure": {"cell": {"a": 2.966, "c": 17.149}, "sites": [["Cu", "3a", 0, 0, 0], ["Ga", "3b", 0, 0, 0.5], ["O", "6c", 0, 0, 0.1079]], "relaxed_in": "r²SCAN", "starting_structure": "a calculated one from the Materials Project"}, "values": {"formation_energy_with_its_atom_put_in_its_element_eV": 4.35, "the_same_with_no_atom_moved_eV": 7.74, "element_as": "α-Ga (space group Cmce)", "change_of_net_moment_muB": null}, "ground_state": {"method": "r²SCAN", "program": "dft", "energy_above_hull_meV_per_atom": 0, "magnetic_order": "none"}, "notes_on_the_results": {"notes": ["Relaxing moves the nearest atoms: 6 O by 0.04 Å outwards on average. One Cu atom moves into the empty site and leaves its own, so the defect is an antisite, 4.5 Å from a vacancy of Cu. The distances that shorten by 0.4 Å or more, to under 3.6 Å, are 1 Cu–O from 4.23 to 2.00 Å, 1 Cu–O from 5.46 to 2.03 Å, 2 Cu–O from 5.96 to 2.03 Å, 2 Cu–O from 3.50 to 2.03 Å, 2 Cu–Ga from 6.80 to 2.95 Å, 2 Cu–Ga from 5.36 to 2.96 Å and 9 more, which may include new bonds.", "Its spin is partly on one atom and partly spread over many, and no run began with those parts opposed, so its moment is unsure. The crystal's gap in r²SCAN is 1.30 eV, and the vacancy leaves 3.0 holes in the valence band or near it. Electrons or holes crowd the band of so small a cell, and an estimate of that, 0.03 eV, has been taken off the energy.", "Many real oxides, nitrides and halides trap a hole on one or two anions beside a cation's vacancy, and a functional without exact exchange tends to spread it. So such a vacancy's empty levels may lie much deeper in the gap, and nothing here shows that it is a shallow acceptor.", "A learned potential (PET-OMat) gave DFT its first guess, and found no other low minimum by pushing the atoms around this vacancy. Two further starting structures for DFT had a new bond between two of the vacancy's anions. Those gave no clearly lower form. The potential also relaxed nearby atoms of other elements into the empty site. Only its lowest result was a further starting structure for DFT, with one Cu moved in from 4.5 Å away, though the nearest Cu lies at 3.3 Å. That led to the lowest form. No run began with a new bond between the anions around the site that the Cu left, which might lower the form with the moved Cu. A form with the site still empty could persist behind a barrier, which wasn't calculated. Such a search can miss a still lower form. Also relaxed: the same site from its first guess, 1.00 eV higher (its largest move is O's 0.21 Å)."]}, "run_times": {"this_property": ["The learned potential PET-OMat, relaxations of a supercell with a vacancy (99 atoms, 1 defect position): 72 s on 16 vCPUs (AMD EPYC).", "r²SCAN relaxation in a fixed cell, 8 runs (2×2×2 k-mesh): from 46 s (99 atoms, 5 steps) to 2.2 min (99 atoms, spin-polarised, 5 steps) on 16 vCPUs, summing to 11 min.", "r²SCAN relaxation in a fixed cell (99 atoms, 2×2×2 k-mesh, 5 steps): 5.3 min on 4 vCPUs (Intel Xeon).", "r²SCAN single point, 15 runs (99 atoms, spin-polarised): from 40 s (2×2×2 k-mesh) to 6.7 min (3×3×3 k-mesh) on 16 vCPUs, summing to 25 min.", "r²SCAN single point, 7 runs: from 5 s (4 atoms, 200 k-points) to 8.2 min (99 atoms, 2×2×2 k-mesh, spin-polarised) on 4 vCPUs (Intel Xeon), summing to 29 min.", "Together these used 12 vCPU-hours.", "Its runs, timed or not, include those on the perfect crystal, but not any shared ones behind its element's energy.", "Besides those, the learned potential PET-OMat, relaxations with an atom of another element moved into the empty site: 12 min on 16 vCPUs (AMD EPYC), for 64 vacancies at once."]}}